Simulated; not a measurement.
{"property": "capture of carriers at a defect's level", "host": "monoclinic HfO₂", "formula": "HfO2", "space_group": "P2_1/c", "defect": "Mg on a site of Hf next to W on a site of Hf", "symbol": "Mg_Hf–W_Hf", "level": "(-1/-2)", "series": ["Capture at the levels of Mg_Hf–W_Hf in monoclinic HfO₂", "Capture at the (-1/-2) level of Mg_Hf in monoclinic HfO₂, alone and with a neighbouring defect", "Capture at the (-1/-2) level of W_Hf in monoclinic HfO₂, alone and with a neighbouring defect"], "method": "Every value is calculated by DFT, and not measured, in our plane-wave PAW DFT code. Each is under its method's name: the screened hybrid HSE06; DD-r²SCAN, which is r²SCAN with a share of 1/ε∞ = 0.22 of unscreened exact exchange; the middle-range hybrid HISS; or plain r²SCAN, whose gap is too narrow. The cell has 144 sites, on r²SCAN's lattice, with one mean-value k-point and smooth cutoffs centred on 510 eV (HSE06 and HISS) and 540 eV (DD-r²SCAN and r²SCAN). Each charge's start came from a search of many sites, shapes and spins in r²SCAN and HSE06, on an earlier build. HSE06 relaxed those starts. To find two states that a downhill path joins, one charge's structure is then given the other charge and relaxed. Each method relaxed both states at those spins, and followed each along the line through the minima, with closed shells kept unpolarised. Lower electronic states were searched for at both minima's structures, and not at the other points. The points take a looser SCF tolerance than the default, which moved a test's energy by under 0.2 meV. Where the carrier leaves its orbital on the defect, the difference of the two curves is extended as a straight line. Levels have Kumagai and Oba's correction (Phys. Rev. B 89, 195205), and count from that method's own band edges. The ions beyond the cell are added, as a second vibration that a point charge displaces, to the relaxation energies, Huang–Rhys factors, light, barriers and cross-sections. Cross-sections follow Alkauskas, Yan and Van de Walle (Phys. Rev. B 90, 075202), on each method's anharmonic curves. All take HSE06's electron–phonon coupling with the bands within 26 meV of the edge, uncorrected for the cell's charge, and a point charge's Sommerfeld factor at HSE06's harmonic mean mass. That analysis is by our own code. There is no spin–orbit coupling, dispersion term, vibrational entropy or narrowing of the gap by vibrations.", "lab_check": {"result": "This kind missed most of the marks that were set before it was compared with measurements. Only its levels passed. The figures are HSE06's, mostly for Si, Ge and GaN, and no gate oxide or silicon nitride was checked.", "levels": "Passed in HSE06 and DD-r²SCAN, and missed in the other two. 55 of 57 were found, and missed by 0.13 eV on average (10% of the gap), and by up to 0.67. DD-r²SCAN's missed by 0.13, HISS's by 0.18 and r²SCAN's by 0.28. Differences within a host missed by 0.14 eV, which is 90% of their mean size, though those over 0.2 eV had the right sign in 93% of pairs. The only three in oxides (Ga₂O₃ and ZnO) were all about 0.4 eV too shallow (34 to 71% of their depth). HSE06's gaps of GaN and AlN are 8% too narrow, and the other hybrids' 5 to 16% too wide. Oxides' gaps may be further off.", "relaxation_energies": "Missed. 20 were too large by 0.17 eV on average (53% of the measured mean), as an offset and not a factor, and the other hybrids' were larger still. In GaN about 0.07 eV of that comes from how the measured ones are defined. Changes within a host were good to 28%, and those over 0.1 eV had the right sign in 96% of pairs. Ten phonon energies were 37% too low, largely as they leave out the ions beyond the cell.", "light": "Missed. All 16 energies were too low, by 0.45 eV on average (17%; DD-r²SCAN's missed by 12% and HISS's by 11%) and by up to 1.3 in ZnO, though changes over 0.2 eV within a host all had the right sign. Ten widths in GaN were within 11% on average, but their order was unreliable.", "cross_sections": "Missed badly. 30 of 44 got a value. The 16 that release under three times their relaxation energy were off by a median factor of 10, and by up to 10⁵. The other 14 were off by a median factor of about 6,000, and by up to 10¹⁰ or more, nearly all too low, as were all 7 at attractive centres.", "barriers": "Missed. The cross-sections' own had a value for only 11, which missed by 0.02 eV on average, or as much as their size. Of the 16 classical barriers on the curves, 8 were under 0.1 eV, and the rest were 0.12 to 2.3 eV. So a high barrier or a small cross-section here doesn't show that the real capture is slow."}, "known_error": "A random sample, of 69 levels of 25 defects, was repeated in HSE06 in a cell about twice as large, at one k-point. In gaps over 2 eV the levels moved by 0.3% of the gap on average, the relaxation energies by 1.5% of their mean and the barriers by 5% of theirs. In narrower gaps those were 1.3%, 7% and 27%, the last mostly in a few cases. Cross-sections typically moved under twofold, but at worst by over 10⁵ (in Ge). By the later, fuller set of those repeats, about one in nine distances between the minima, and one in seven Huang–Rhys factors, moved by 10% or more. Searching 26 crossings in all coordinates changed their barriers by about 20% of their mean, and lowered 5 by over 0.1 eV. In a small cell, VASP's HSE06 repeated 172 sums of the two relaxation energies to 0.3% of their mean in the wider gaps, and to 0.5% in the narrower. In one more it ended in another electronic state, and was 55% higher. A barrier that rests on an extended curve is rough. Searching 61 defects again, with three times the random moves, found a lower state at 7 of their 183 stable charges (4%).", "definitions": "Q is the mass-weighted distance along the straight line from the higher charge's minimum (x = 0) to the lower's (x = 1). A charge's relaxation energy is its energy at the other's structure above its own minimum. Its phonon energy is from the cell's curvature along Q about that minimum, and its Huang–Rhys factor counts the phonons in its relaxation. A barrier on the curves is the least classical energy at which the two states meet, with the carrier at its band's edge. Tunnelling or a crossing off the line can make a real activation energy far lower, and a repulsive centre's field adds to it. Marcus's is (released − λ)²/4λ, for the mean relaxation energy λ, where the two are within twofold. A capture is inverted if it releases more than the final charge's relaxation energy. Light's energies are vertical ones, between the level and that band's edge. They're given where they lie in the gap and both charges keep the carrier on the defect, and don't show that it glows. A width is at half height, for a Gaussian. It takes one vibration along the line for all those in the cell, and so is narrower than they would give wherever soft and stiff ones both take part. A cross-section is for direct capture by many phonons alone, into one final structure, and is the coefficient over √(3kT/m), with the density-of-states mass. It leaves out capture through excited or hydrogen-like states, other vibrations, Auger capture and light, so a real one can be far larger. The carrier is taken to be in its band, though many oxides trap holes by themselves. A host's atom between the sites, with an empty site beside it, has sometimes just swung aside by about 1 Å, with its bonds whole. A small v is a vacancy.", "notes_with_values_in_HSE06_unless_they_name_another_method": ["In this host HSE06 traps a hole with no defect, about 0.11 eV from its band's edge. So a defect binds one only by as much as its level is deeper than that."], "band_gap_eV": {"HSE06": 5.72, "DD-r²SCAN": 6.58, "HISS": 6.58, "r²SCAN": 4.59}, "level_above_valence_band_eV": {"HSE06": 4.02, "DD-r²SCAN": 4.32, "HISS": 4.46, "r²SCAN": 3.31}, "distance_between_the_minima_u½Å": {"HSE06": 1.86, "DD-r²SCAN": 1.9, "HISS": 1.82, "r²SCAN": 1.84}, "longest_move_of_an_atom_Å": {"HSE06": 0.12, "DD-r²SCAN": 0.13, "HISS": 0.13, "r²SCAN": 0.11}, "part_of_each_relaxation_energy_from_ions_beyond_the_cell_eV": 0.28, "states": [{"charge": -1, "net_spin_μB": 1, "structure_in_HSE06": "One Mg lies on a 7-fold site of Hf, with 7 O at 2.04 to 2.46 Å. One W lies on a 7-fold site of Hf, with 7 O at 1.85 to 2.22 Å. Those two atoms are 3.19 Å apart.", "relaxation_energy_eV": {"HSE06": 0.97, "DD-r²SCAN": 1.02, "HISS": 1.05, "r²SCAN": 0.9}, "phonon_energy_meV": {"HSE06": 42, "DD-r²SCAN": 43, "HISS": 46, "r²SCAN": 40}, "Huang_Rhys_factor": {"HSE06": 20.0, "DD-r²SCAN": 21.0, "HISS": 20.0, "r²SCAN": 19.0}}, {"charge": -2, "net_spin_μB": 2, "structure_in_HSE06": "One Mg lies on a 7-fold site of Hf, with 7 O at 2.02 to 2.55 Å. One W lies on a 7-fold site of Hf, with 7 O at 1.96 to 2.21 Å. Those two atoms are 3.16 Å apart.", "relaxation_energy_eV": {"HSE06": 1.02, "DD-r²SCAN": 1.08, "HISS": 1.11, "r²SCAN": 0.92}, "phonon_energy_meV": {"HSE06": 42, "DD-r²SCAN": 42, "HISS": 45, "r²SCAN": 40}, "Huang_Rhys_factor": {"HSE06": 21.0, "DD-r²SCAN": 22.0, "HISS": 22.0, "r²SCAN": 19.0}}], "electron_capture": {"reaction": "Mg_Hf–W_Hf(-1) + e⁻ → Mg_Hf–W_Hf(-2)", "centre": "repulsive", "energy_released_eV": {"HSE06": 1.7, "DD-r²SCAN": 2.26, "HISS": 2.12, "r²SCAN": 1.27}, "barrier_on_the_curves_eV": {"r²SCAN": 0.04}, "Marcus's_barrier_eV": {"HSE06": 0.13, "DD-r²SCAN": 0.35, "HISS": 0.25, "r²SCAN": 0.04}, "emitted_light_eV": {"HSE06": 0.69, "DD-r²SCAN": 1.18, "HISS": 1.0, "r²SCAN": 0.35}, "its_width_at_0_K_eV": {"HSE06": 0.55, "DD-r²SCAN": 0.57, "HISS": 0.59}, "absorbed_light_that_frees_the_carrier_eV": {"HSE06": 2.68, "DD-r²SCAN": 3.28, "HISS": 3.17, "r²SCAN": 2.17}, "direct_multiphonon_cross_section_at_300_K_cm²": {"HSE06": 1.1e-18, "DD-r²SCAN": 1.4e-20, "HISS": 1.1e-19, "r²SCAN": 7.6e-18}, "its_range_among_the_hybrids_in_decades": 1.9, "in_HSE06": {"coupling_eV_per_u½Å": 0.014, "coupling_taken_at": "Mg_Hf–W_Hf(-2)", "Sommerfeld_factor_at_300_K": 0.009, "coefficient_at_300_K_cm³_per_s": 1.1e-11, "cross_section_cm²": {"150 K": 1.7e-19, "450 K": 3.4e-18}, "its_activation_energy_near_300_K_eV": 0.07}}, "hole_capture": {"reaction": "Mg_Hf–W_Hf(-2) + h⁺ → Mg_Hf–W_Hf(-1)", "centre": "attractive", "energy_released_eV": {"HSE06": 4.02, "DD-r²SCAN": 4.32, "HISS": 4.46, "r²SCAN": 3.31}, "barrier_rests_on_an_extended_curve_in": "HSE06, DD-r²SCAN, HISS and r²SCAN", "barrier_on_the_curves_eV": {"HSE06": "over 2.5", "DD-r²SCAN": "over 2.5", "HISS": "over 2.5"}, "Marcus's_barrier_eV": {"HSE06": 2.29, "DD-r²SCAN": "over 2.5", "HISS": "over 2.5", "r²SCAN": 1.59}, "emitted_light_eV": {"HSE06": 3.04, "DD-r²SCAN": 3.3, "HISS": 3.41, "r²SCAN": 2.41}, "its_width_at_0_K_eV": {"HSE06": 0.52, "DD-r²SCAN": 0.53, "HISS": 0.55, "r²SCAN": 0.5}, "absorbed_light_that_frees_the_carrier_eV": {"HSE06": 5.03, "DD-r²SCAN": 5.4, "HISS": 5.57, "r²SCAN": 4.23}, "doubts_on_the_cross_section": "In HSE06 the capture releases over three times its relaxation energy, where one vibration gives far too little, and other routes usually take over. An attractive centre often captures much faster through its hydrogen-like states.", "direct_multiphonon_cross_section_at_300_K_cm²": {"HSE06": "under 1e-24", "DD-r²SCAN": "under 1e-24", "HISS": "under 1e-24", "r²SCAN": "under 1e-24"}, "in_HSE06": {"coupling_eV_per_u½Å": 0.022, "coupling_taken_at": "Mg_Hf–W_Hf(-1)", "Sommerfeld_factor_at_300_K": 30.0}}, "agreement_between_methods": {"the_level_lies": {"in the gap's upper half": "HSE06, DD-r²SCAN, HISS and r²SCAN"}, "the_lower_barrier_on_the_curves_is": {"the electron's": "HSE06, DD-r²SCAN, HISS and r²SCAN"}, "the_electron's_capture_is": {"inverted": "HSE06, DD-r²SCAN, HISS and r²SCAN"}, "the_hole's_capture_is": {"inverted": "HSE06, DD-r²SCAN, HISS and r²SCAN"}, "range_of_λ_among_the_hybrids_as_percent_of_its_mean": 9}, "atoms_in_HSE06": {"orbital_that_takes_the_carrier": "By Löwdin's projections at x = 0.5 and one k-point, which can make like atoms differ, it has 67% on W1 (mostly d), 6% on O2 (mostly p) and 6% on O1 (mostly p), and 1% on the half of the atoms that is furthest from the defect.", "bonds_and_near_distances_that_change_most_Å_from_-1_to_-2": ["O1–Mg1 2.303 → 2.165", "O2–W1 1.931 → 2.059", "O1–W1 1.853 → 1.962", "Hf2–O2 2.135 → 2.038", "Hf1–O1 2.092 → 1.996", "O12–Mg1 2.460 → 2.549"], "columns": "atom | place at x = 0, in Å from the defect's middle | move to x = 1, in Å | moments at x = 0 and 1, in μB | Bader charges likewise", "nearest_atoms": ["Mg1 | -1.18 0.20 -1.06 | 0.03 -0.01 0.07 | 0.00 0.01 | 1.77 1.77", "W1 | 1.18 -0.20 1.06 | 0.06 0.03 -0.01 | 0.76 1.51 | 2.86 2.49", "O1 | -0.28 0.94 0.93 | -0.11 -0.03 -0.01 | 0.03 0.05 | -1.25 -1.33", "O2 | 0.12 -1.64 1.78 | -0.06 -0.03 0.05 | 0.03 0.06 | -1.28 -1.32", "O3 | 0.53 -0.84 -0.68 | 0.02 -0.02 -0.01 | 0.03 0.04 | -1.31 -1.34", "O4 | -0.08 1.77 -1.80 | 0.00 0.00 0.00 | 0.00 0.00 | -1.39 -1.40", "O5 | 2.78 -1.25 0.17 | 0.09 -0.03 -0.05 | 0.01 0.04 | -1.37 -1.38", "O6 | -1.90 -1.21 -2.52 | 0.00 0.00 0.01 | 0.00 0.00 | -1.44 -1.43", "O7 | 1.86 1.28 2.49 | 0.02 0.03 0.04 | 0.03 0.04 | -1.37 -1.38", "O8 | -2.73 1.38 -0.05 | -0.06 0.00 -0.02 | 0.00 0.00 | -1.45 -1.44", "O9 | 2.29 1.33 -0.08 | 0.01 0.03 0.00 | 0.01 0.03 | -1.38 -1.39", "O10 | 2.33 -1.18 2.68 | 0.03 0.00 0.00 | 0.01 0.03 | -1.37 -1.38", "O11 | -2.33 -1.33 0.14 | -0.02 -0.01 0.00 | 0.00 0.00 | -1.42 -1.42", "O12 | -2.45 1.38 -2.80 | -0.01 0.01 -0.01 | 0.00 0.00 | -1.41 -1.40", "Hf1 | -1.65 2.41 1.52 | 0.02 -0.04 -0.02 | 0.01 0.02 | 2.77 2.75", "Hf2 | -1.68 -2.76 1.50 | 0.03 0.02 0.02 | 0.01 0.02 | 2.77 2.75"]}, "curves_in_HSE06": {"columns": "x | Q in u½Å | the cell's energy in eV above its own minimum, of Mg_Hf–W_Hf(-1) | of Mg_Hf–W_Hf(-2). Brackets mark a point that the curve leaves out, as one charge's electrons are changing their state there or before it, and a dash one that wasn't obtained.", "points": ["-1.78 | -3.31 | 2.614 | –", "-1.33 | -2.47 | 1.412 | –", "-0.89 | -1.65 | 0.611 | (2.531)", "-0.44 | -0.82 | 0.147 | 1.521", "0.00 | 0.00 | 0.000 | 0.733", "0.25 | 0.47 | 0.045 | 0.411", "0.50 | 0.93 | 0.177 | 0.182", "0.75 | 1.40 | 0.393 | 0.046", "1.00 | 1.86 | 0.688 | 0.000", "1.44 | 2.68 | 1.368 | 0.139", "1.91 | 3.56 | (2.347) | 0.599", "2.40 | 4.46 | – | 1.401", "2.90 | 5.41 | – | 2.603"]}, "host_crystal": {"primitive_cell_Å": ["5.1136 0.0000 -0.0068", "0.0000 5.1816 0.0000", "-0.8647 0.0000 5.2237"], "supercell_matrix": [[-1, 2, -1], [1, 2, 1], [2, -1, -1]], "nearest_image_Å": 12.4, "means_over_directions_in_r²SCAN": {"optical_permittivity": 4.55, "static_permittivity": 17.6, "mean_longitudinal_optical_phonon_meV": 83}, "masses_of_one_band_and_valley_in_HSE06": {"electron": {"density_of_states": 1.6, "harmonic_mean": 1.3}, "hole": {"density_of_states": 3.1, "harmonic_mean": 2.7}}}, "run_times": ["HSE06 relaxation and search for lower electronic states in our DFT code, 3 runs (144 atoms): 35 to 55 s each on one H100.", "HSE06 in our DFT code: both charges' relaxations, the points of both curves, and the searches for lower electronic states (144 atoms): 308 s on one H100.", "HSE06 relaxation of the perfect supercell, and band edges in the primitive cell, in our DFT code (144 atoms): 19 s on one H200.", "HSE06 electron–phonon couplings with the band edges in our DFT code (144 atoms): 218 s on one H100.", "DD-r²SCAN in our DFT code: both charges' relaxations, the points of both curves, and the searches for lower electronic states (144 atoms): 422 s on one H100.", "DD-r²SCAN relaxation of the perfect supercell, and band edges in the primitive cell, in our DFT code (144 atoms): 17 s on one H200.", "HISS in our DFT code: both charges' relaxations, the points of both curves, and the searches for lower electronic states (144 atoms): 390 s on one H100.", "HISS relaxation of the perfect supercell, and band edges in the primitive cell, in our DFT code (144 atoms): 49 s on one H200.", "r²SCAN in our DFT code: both charges' relaxations, the points of both curves, and the searches for lower electronic states (144 atoms): 1,813 s on 32 vCPUs (AMD EPYC 9755).", "r²SCAN relaxation of the perfect supercell, and band edges in the primitive cell, in our DFT code (144 atoms): 20 s on 32 vCPUs (AMD EPYC)."]}